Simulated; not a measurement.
{"series": "Crystals of Sr with 1 ligand bound by 1 O, 2 ligands bound by 5 C", "what_changes": "the ligands, or the crystal's form", "about": "These values are gathered from the members' own records, and the series may have further members that aren't given here. A pair of members is compared in the methods that have both. The methods disagree on it if two put it in opposite orders, each by more than any stated margin, and it's otherwise too close to tell if one is within that margin. Signs are counted likewise. A percentage is null where the mean size is within the margin. Agreement between methods doesn't show that they're right.", "quantities": [{"quantity": "the static energy of sublimation, in kJ/mol", "methods_and_checks": ["Plane-wave PAW DFT in VASP 6.6.1, at 520 eV, without spin–orbit coupling. rev-vdW-DF2 relaxed the crystal, with its cell and in its starting symmetry unless a mode at Γ proved clearly unstable, and the free molecule. r²SCAN-D4, r²SCAN+rVV10 and, in all but the dearest crystals, PBE0-D4 are single points on those structures. The compound is taken to stay this crystal and to evaporate whole: melting, other crystal forms, the loss of a ligand and decomposition weren't calculated, so a value doesn't show that it can be sublimed. In a check against measurements, rev-vdW-DF2 met our marks for enthalpies and temperatures, but missed our mark for changes between like compounds. They're mostly halides, carbonyls, cyclopentadienyls and β-diketonates, with no amide or alkoxide. Some vibrations, single points and gases' shapes were redone after its first scores. On 69 measured crystals the enthalpy's mean error was 13% in rev-vdW-DF2, 13% in r²SCAN-D4, 19% in r²SCAN+rVV10 and 11% in PBE0-D4, with biases of +8%, +3%, +17% and +3%. Part of that is the measurements', as two of one compound differ by 13% on average, in the 39 that have several. In rev-vdW-DF2 the change between 92 like pairs was off by 14 kJ/mol (81% of its mean size), with the right sign in 40 of the 53 changes of 10 kJ/mol or more. On 29, the kelvins at which a measured pressure is reached were off by 8%, 12%, 8% and 12%, in that order of methods, and the pressures by a mean 1.0, 1.6, 1.0 and 1.7 powers of ten. For the 16 metal-organics, hypothetical packings included, log10 of the calculated pressure over the measured one averaged +1.2, +1.9, +0.1 and +2.4, and 9 M(acac)3's entropies of sublimation were 12 to 20% too high, which r²SCAN+rVV10's high enthalpies offset. Hypothetical packings were off by 24% in 25 enthalpies and 15% in 6 temperatures, in rev-vdW-DF2. The worst temperature, ZrBr4's, was off by -44%."], "members": [{"member": "Sr(C5Me5)2(C4H10O) (C5Me5 is Cc1c(C)c(C)[c-](C)c1C; C4H10O is CCOCC) in P2_12_12_1, COD 4344097", "rev-vdW-DF2": 147.9, "r²SCAN-D4": 128.6, "r²SCAN+rVV10": 151.3, "PBE0-D4": 120.8}, {"member": "Sr(C13H23)2(thf) (C13H23 is C=C(C=C([CH2-])C(C)(C)C)C(C)(C)C; thf is C1CCOC1) in P-1, COD 7029580", "rev-vdW-DF2": 168.8, "r²SCAN-D4": 144.4, "r²SCAN+rVV10": 171.1, "PBE0-D4": 136.8}, {"member": "Sr(C14H23)2(thf) (C14H23 is CC(C)c1cc(C(C)C)c(C(C)C)[cH-]1; thf is C1CCOC1) in C2/c, COD 2005496", "rev-vdW-DF2": 183.4, "r²SCAN-D4": 158.5, "r²SCAN+rVV10": 187.3, "PBE0-D4": 150.8}, {"member": "Sr(C17H29)2(thf) (C17H29 is CC(C)(C)c1cc(C(C)(C)C)[c-](C(C)(C)C)c1; thf is C1CCOC1) in P2_1/c, hypothetical, packed as its analogue in COD 7014040", "rev-vdW-DF2": 171.3, "r²SCAN-D4": 145.5, "r²SCAN+rVV10": 175.0, "PBE0-D4": 137.4}], "agreement": {"margin": 2.0, "all methods": {"on_each_member's_sign": {"agree": 4, "disagree": 0}, "on_each_pair's_order": {"agree": 5, "disagree": 0, "too_close_to_tell": 1}}, "r²SCAN-D4 against rev-vdW-DF2": {"on_each_member's_sign": {"agree": 4, "disagree": 0}, "on_each_pair's_order": {"agree": 5, "disagree": 0, "too_close_to_tell": 1}, "mean_difference": -23.6, "mean_absolute_difference_as_percent_of_the_mean_size": 14.1, "mean_absolute_difference_in_changes_between_members_as_percent_of_their_mean_size": 18.3}, "r²SCAN+rVV10 against rev-vdW-DF2": {"on_each_member's_sign": {"agree": 4, "disagree": 0}, "on_each_pair's_order": {"agree": 6, "disagree": 0}, "mean_difference": 3.32, "mean_absolute_difference_as_percent_of_the_mean_size": 2.0, "mean_absolute_difference_in_changes_between_members_as_percent_of_their_mean_size": 4.7}, "PBE0-D4 against rev-vdW-DF2": {"on_each_member's_sign": {"agree": 4, "disagree": 0}, "on_each_pair's_order": {"agree": 5, "disagree": 0, "too_close_to_tell": 1}, "mean_difference": -31.4, "mean_absolute_difference_as_percent_of_the_mean_size": 18.7, "mean_absolute_difference_in_changes_between_members_as_percent_of_their_mean_size": 19.3}}}]}